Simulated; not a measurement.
{"formula": "ScCo4In", "space_group": "F-43m", "property": "band gap", "method": {"name": "HSE06, without phonons or spin–orbit coupling", "program": "dft", "known_error": "In our tests HSE06 closed several narrow gaps, of up to 0.3 eV, and an optical one of 0.75 eV. A zero can also be false where the real crystal has a lower symmetry."}, "notes": ["The remaining notes are on the crystal's structure and ground state.", "r²SCAN puts the magnetic metals Cr, Fe and Co too low in energy beside many of their compounds, so one that has been made can seem unstable, most of all where that element is among its competing phases.", "r²SCAN can give a metal moments that are too large, or that the real one lacks, and can choose the wrong order."], "values": {"band_gap_eV": 0.0}, "structure": {"cell": {"a": 6.929}, "sites": [["Sc", "4a", 0, 0, 0], ["Co", "16e", 0.6258, 0.6258, 0.6258], ["In", "4c", 0.25, 0.25, 0.25]], "relaxed_in": "r²SCAN", "starting_structure": "a calculated one from the Alexandria database"}, "ground_state": {"method": "r²SCAN", "program": "dft", "energy_above_hull_meV_per_atom": 7, "band_gap_eV": 0.0, "magnetic_order": "ferromagnetic"}, "notes_on_the_results": {"notes": ["Neither spin has a gap at the Fermi level in HSE06."]}, "run_times": {"this_property": ["HSE06 single point with band energies (6 atoms, 6×6×6 k-mesh, bands at 6 k-points, spin-polarised): 34 s on 16 vCPUs (AMD EPYC).", "HSE06 single point (6 atoms, 6×6×6 k-mesh, spin-polarised): 25 s on 16 vCPUs (AMD EPYC).", "Together these used 16 vCPU-minutes."]}}